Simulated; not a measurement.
{"series": "The size of Ga on a site of Ti in metals", "what_changes": "the host", "about": "These values are gathered from the members' own records, and the series may have further members that aren't given here. A pair of members is compared in the methods that have both. The methods disagree on it if two put it in opposite orders, each by more than any stated margin, and it's otherwise too close to tell if one is within that margin. Signs are counted likewise. A percentage is null where the mean size is within the margin. Agreement between methods doesn't show that they're right.", "quantities": [{"quantity": "the relaxation volume, in Å³", "methods_and_checks": ["Plane-wave PAW DFT, from supercells' stresses, with each method on its own lattice. On about 4×4×4 k-points the main method (PBEsol, or RPBE in Fe, Co and Ni) missed 63 measured volumes of solutes and vacancies in elemental metals by just over 25% of their mean size on average, with every clear sign right, which narrowly fails a mark that was set beforehand. It was worst in iron and for both vacancies that were checked, whose contractions came out about twice the measured ones. No compound was checked. The series' departures from straight lines depend on the k-mesh, and are unsure."], "members": [{"member": "C54 TiSi2", "PBEsol": 2.9, "r²SCAN": 3.1, "RPBE": 3.9}, {"member": "rock-salt TiC", "PBEsol": 1.5, "r²SCAN": 1.3, "RPBE": 1.8}, {"member": "rock-salt TiN", "PBEsol": 0.8, "r²SCAN": 0.5, "RPBE": 1.1}], "agreement": {"margin": 0.7, "all methods": {"on_each_member's_sign": {"agree": 2, "disagree": 0, "too_close_to_tell": 1}, "on_each_pair's_order": {"agree": 2, "disagree": 0, "too_close_to_tell": 1}}, "r²SCAN against PBEsol": {"on_each_member's_sign": {"agree": 2, "disagree": 0, "too_close_to_tell": 1}, "on_each_pair's_order": {"agree": 2, "disagree": 0, "too_close_to_tell": 1}, "mean_difference": -0.1, "mean_absolute_difference_as_percent_of_the_mean_size": 13.5, "mean_absolute_difference_in_changes_between_members_as_percent_of_their_mean_size": 23.8}, "RPBE against PBEsol": {"on_each_member's_sign": {"agree": 3, "disagree": 0}, "on_each_pair's_order": {"agree": 2, "disagree": 0, "too_close_to_tell": 1}, "mean_difference": 0.533, "mean_absolute_difference_as_percent_of_the_mean_size": 30.8, "mean_absolute_difference_in_changes_between_members_as_percent_of_their_mean_size": 33.3}}}]}